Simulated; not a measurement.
{"formula": "Cs2MgGe3Se8", "space_group": "P2_12_12_1", "property": "relaxed structure and ground state", "method": {"name": "rev-vdW-DF2", "program": "VASP 6.6.1", "in_general": "The crystal is relaxed with density functional theory in VASP, a plane-wave PAW code, using rev-vdW-DF2, a nonlocal van der Waals functional, with spin. DFT starts from a learned potential's guess (PET-MAD or PET-OMat) where that lies near the starting structure, and from the starting structure too where the guess goes far. A few collinear magnetic orders are tried wherever a moment survives, and the relaxation keeps the starting symmetry unless such an order lowers it. All this is at 0 K, for perfectly ordered crystals, without zero-point energy, spin–orbit coupling or a Hubbard U. VASP gives the energies, forces and stresses, and our own optimiser moves the atoms and the cell, with the stress corrected for the finite cutoff."}, "structure": {"cell": {"a": 7.681, "b": 12.568, "c": 17.928}, "sites": [["Cs", "4a", 0.2264, 0.1871, 0.347], ["Cs", "4a", 0.2426, 0.1201, 0.9477], ["Mg", "4a", 0.0147, 0.0017, 0.6526], ["Ge", "4a", 0.0112, 0.5264, 0.3462], ["Ge", "4a", 0.2362, 0.5527, 0.677], ["Ge", "4a", 0.2423, 0.5637, 0.0171], ["Se", "4a", -0.0073, 0.398, 0.4493], ["Se", "4a", 0.012, 0.9107, 0.2639], ["Se", "4a", 0.0105, 0.1266, 0.7674], ["Se", "4a", 0.0177, 0.1251, 0.536], ["Se", "4a", 0.2184, 0.3657, 0.6418], ["Se", "4a", 0.236, 0.1366, 0.1503], ["Se", "4a", 0.235, 0.3765, 0.051], ["Se", "4a", 0.2389, 0.3677, 0.8418]], "relaxed_in": "rev-vdW-DF2", "starting_structure": "a measured one from the Crystallography Open Database", "before_relaxation": {"space_group": "P2_12_12_1", "cell": {"a": 7.663, "b": 12.724, "c": 17.772}, "sites": [["Cs", "4a", 0.2306, 0.1874, 0.3483], ["Cs", "4a", 0.2442, 0.1261, 0.9462], ["Mg", "4a", 0.0193, 0.001, 0.6524], ["Ge", "4a", 0.0168, 0.5255, 0.3467], ["Ge", "4a", 0.235, 0.5501, 0.6776], ["Ge", "4a", 0.2399, 0.56, 0.017], ["Se", "4a", 0, 0.4027, 0.4497], ["Se", "4a", 0.0038, 0.9127, 0.2622], ["Se", "4a", 0.0089, 0.1212, 0.7677], ["Se", "4a", 0.0154, 0.1207, 0.5353], ["Se", "4a", 0.221, 0.3694, 0.6402], ["Se", "4a", 0.2285, 0.1313, 0.1501], ["Se", "4a", 0.2341, 0.3796, 0.053], ["Se", "4a", 0.2365, 0.3719, 0.8435]]}}, "values": {"volume_Å3_per_atom": 30.9, "density_g_per_cm3": 4.37, "formation_energy_eV_per_atom": -0.717, "band_gap_eV": 1.28, "least_direct_gap_eV": 1.28, "magnetic_order": "none"}, "measured": ["Measured at an unlisted temperature: a = 7.663 Å, b = 12.724 Å and c = 17.772 Å (Morris et al., Chemistry of Materials, 2013; COD 4001805). The relaxed volume is 0.1% smaller. In the measured cell, the relaxed fractional coordinates put every atom within 0.09 Å of its measured place."], "notes_on_the_results": {"notes": ["Relaxed Cs₂MgGe₃Se₈: space group P2_12_12_1, 56 atoms in the primitive cell, 30.90 Å³ per atom, 4.37 g/cm³", "Neighbours: Cs1 has 10 Se at 3.58 to 4.32 Å and 1 Cs at 4.27 Å [1 more Se at 4.66 Å]. Cs2 has 9 Se at 3.64 to 3.92 Å. Mg has 4 Se (1 at 2.58, 2 at 2.59 and 1 at 2.60 Å) [MgSe₄ tetrahedron, angles 97 to 115°]. Ge1, Ge2 and Ge3 have 4 Se at 2.33 to 2.46 Å [GeSe₄ tetrahedron, angles 97 to 117°]. Se1 has 2 Ge at 2.42 and 2.46 Å (101° apart) and 3 Cs (1 at 3.69, 1 at 3.80 and 1 at 4.32 Å). Se2 and Se7 have 2 Ge at 2.41 to 2.46 Å (83 to 100° apart) and 3 Cs at 3.72 to 4.12 Å. Se3 and Se6 have 1 Ge at 2.33 to 2.35 Å, 1 Mg at 2.59 Å and 2 Cs at 3.58 to 3.80 Å. Se4 has 1 Ge at 2.34 Å, 1 Mg at 2.60 Å and 3 Cs (1 at 3.83, 1 at 3.87 and 1 at 3.92 Å). Se5 has 2 Ge at 2.42 and 2.44 Å (83° apart) and 2 Cs at 3.84 and 3.96 Å. Se8 has 1 Ge at 2.34 Å, 1 Mg at 2.58 Å and 1 Cs at 3.65 Å. The shortest Ge–Ge distance is 3.22 Å and Mg–Ge 3.67 Å.", "Formation energy: −0.717 eV per atom, from bcc Cs (space group Im-3m), hcp Mg (space group P6_3/mmc), Ge (space group Fd-3m) and trigonal Se (space group P3_121).", "Magnetism: no moments survive from a start with parallel spins.", "Band gap (rev-vdW-DF2): 1.28 eV, direct, at Γ."]}, "run_times": {"this_calculation": ["The learned potential PET-MAD, first guess at the structure, which DFT may not use (56 atoms): 18 s on 4 vCPUs (AMD EPYC).", "VASP, rev-vdW-DF2 single point, 2 runs (56 atoms): 8.8 min (4 k-points, spin-polarised, light settings) and 42 min (12 k-points) on 32 vCPUs (AMD EPYC).", "The learned potential PET-OMat, finite-difference Hessian to precondition DFT's relaxation (56 atoms): 16 s on 4 vCPUs (Intel Xeon).", "VASP, rev-vdW-DF2 relaxation (56 atoms, 4 k-points, 6 steps): 68 min on 32 vCPUs (AMD EPYC).", "VASP, rev-vdW-DF2 single point with band energies (56 atoms, 8 k-points, bands at 39 k-points): 1.7 h on 32 vCPUs (AMD EPYC).", "Together these used 119 vCPU-hours."]}}